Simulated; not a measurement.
{"formula": "Ba3YRh2O9", "space_group": "P-3m1", "property": "magnetic moments under pressure", "method": {"name": "r²SCAN, from cells of slightly less and more volume with the shape and atoms relaxed, at 0 K", "program": "dft", "known_error": "In our tests of r²SCAN on three strongly magnetic metals, the net moment's fall with pressure was within 12% of the measured one in two of them, but three times too small in YFe₂, and in 29 crystals whose d ln m/d ln V was 1 or more, another meta-GGA found no magnetic order in half, and typically differed by a factor of two in the rest."}, "notes": ["The remaining notes are on the crystal's structure and ground state.", "Without a U, r²SCAN can turn an insulating oxide or halide with moments into a metal.", "r²SCAN can give a metal moments that are too large, or that the real one lacks, and can choose the wrong order."], "caution": "The crystal's structure or ground state is in some doubt; see the notes after the results.", "structure": {"cell": {"a": 5.805, "c": 7.141}, "sites": [["Ba", "1a", 0, 0, 0], ["Ba", "2d", "1/3", "2/3", 0.3243], ["Y", "1b", 0, 0, 0.5], ["Rh", "2d", "1/3", "2/3", 0.8411], ["O", "3e", 0.5, 0, 0], ["O", "6i", 0.1769, 0.8231, 0.6813]], "relaxed_in": "r²SCAN", "starting_structure": "a calculated one from the Alexandria database"}, "values": {"log_moment_slope_with_log_volume": 0.08, "hydrostatic_bulk_modulus_GPa": 152}, "ground_state": {"method": "r²SCAN", "program": "dft", "energy_above_hull_meV_per_atom": 11, "magnetic_order": "ferromagnetic"}, "notes_on_the_results": {"notes": ["With 2% less and more volume (steps of 0.02 in ln V), and the shape and atoms relaxed, in the same magnetic order, the pressure changes by +3.19 and −2.89 GPa, which is a bulk modulus of 152 GPa. Each 1% of volume changes a by 0.32% and c by 0.36%.", "The integral of the spin density's size, which is 0.21 μB per atom, changes by −0.17% when squeezed and by +0.17% when stretched, so d ln m/d ln V is 0.08. The net moment doesn't change.", "The remaining notes are on the crystal's structure and ground state.", "The Rh ions lie on a symmetry axis and, by a rough count from the net moment, may have their d level partly filled. Uniform strains that split it led to no clearly lower state, but no run started from a Jahn–Teller distortion that alternates from ion to ion. So r²SCAN could have missed a gap that needs such a distortion, or an order of the orbitals or charges.", "The ground state leaves out spin–orbit coupling, which is strong on Rh, and can change or remove the moments, and with them the order and any gap."]}, "run_times": {"this_property": ["r²SCAN relaxation in a fixed cell, 5 runs (15 atoms, 525 k-points, spin-polarised): from 14 s (2 steps) to 36 s (4 steps) on 16 vCPUs, summing to 2.1 min."]}}